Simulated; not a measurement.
{"formula": "BiZnInS4", "space_group": "Imma", "property": "relaxed structure and formation energy", "method": {"name": "r²SCAN", "program": "dft", "known_error": "On compounds other than oxides and halides in our tests, it missed measured formation enthalpies by 0.06 eV per atom and volumes by 1.6% on average. Its competing phases and elements may have used one too. Put on one zero, their energies agreed within 0.13 meV per atom in nine of ten, but about one magnetic run in fifty ended in another state."}, "notes": ["A learned potential took the relaxation's first steps, and DFT finished it. No distortion of lower symmetry was looked for, except any that an order of spins or orbitals brings, so the crystal may be unstable against one.", "The values with spin–orbit coupling rest on a further run, with no atom moved. All the others leave it out. In our tests on four compounds of Pb, formation energies lay 0.12 eV per atom below measured enthalpies on average without the coupling, and 0.03 below with it.", "The hull is built from a list of measured and predicted phases of these elements, in the same method. Most of those were relaxed by a learned potential and then loosely by DFT, which in a few left the potential's cell as it was.", "Without spin–orbit coupling, which lowers free atoms of Tl, Pb, Bi and Po, the cohesive energy is too high.", "A label such as S1 counts that element's sites, in the structure's order.", "Our list of phases has no other structure of this formula, so none was compared."], "caution": "Some of these results are doubtful; see the notes after them.", "values": {"formation_energy_eV_per_atom": -0.641, "energy_above_hull_meV_per_atom": 71, "cohesive_energy_eV_per_atom": 3.21, "band_gap_eV": 0.82, "gap_is_direct": false, "least_direct_gap_eV": 1.75, "density_g_per_cm3": 5.27, "volume_Å3_per_atom": 23.28, "magnetic_order": "none", "formation_energy_with_spin_orbit_eV_per_atom": -0.588, "band_gap_with_spin_orbit_eV": 0.79, "least_direct_gap_with_spin_orbit_eV": 1.73, "dimensions_of_bonding": 3, "is_polar": false, "nearest_neighbours_Å": {"Zn–S": 2.36, "In–S": 2.64, "Bi–S": 2.78}, "neighbours": {"Bi": "6 S (4 at 2.78 and 2 at 2.79 Å) [BiS₆ octahedron, angles 87 to 93°]", "Zn": "4 S (2 at 2.36 and 2 at 2.41 Å) [ZnS₄ tetrahedron, angles 105 to 112°]", "In": "6 S (2 at 2.64 and 4 at 2.67 Å) [InS₆ octahedron, angles 86 to 94°]", "S1": "1 Zn at 2.36 Å, 1 In at 2.64 Å and 2 Bi at 2.78 Å", "S2": "1 Zn at 2.41 Å, 2 In at 2.67 Å and 1 Bi at 2.79 Å"}, "shortest_distances_of_other_pairs_Å": {"Bi–Bi": 3.83, "Bi–In": 3.86, "In–In": 3.89}, "lowest_mixture_of_other_formulas": [{"formula": "BiInS3", "space_group": "Pnma", "share_of_atoms": 0.714, "formation_energy_eV_per_atom": -0.603, "structure_is_by_analogy": true}, {"formula": "ZnS", "space_group": "F-43m", "share_of_atoms": 0.286, "formation_energy_eV_per_atom": -0.982, "structure_is_from": "the Materials Project"}], "energy_above_that_mixture_meV_per_atom": 71}, "structure": {"cell": {"a": 7.667, "b": 7.771, "c": 10.941}, "sites": [["Bi", "4c", 0.25, 0.25, 0.25], ["Zn", "4e", 0, 0.25, 0.6277], ["In", "4a", 0, 0, 0], ["S", "8h", 0, 0.0084, 0.7586], ["S", "8i", 0.2382, 0.25, 0.9949]], "relaxed_in": "r²SCAN", "before_relaxation": {"source": "a calculated one from the Alexandria database", "space_group": "Imma", "cell": {"a": 7.732, "b": 7.837, "c": 11.03}, "sites": [["Bi", "4c", 0.25, 0.25, 0.25], ["Zn", "4e", 0, 0.25, 0.6278], ["In", "4a", 0, 0, 0], ["S", "8h", 0, 0.0073, 0.7586], ["S", "8i", 0.2376, 0.25, 0.9954]]}}, "notes_on_the_results": {"notes": ["Through its 6 S, Bi shares edges with 2 Bi and 4 In, and corners with 6 Zn. Through its 4 S, Zn shares corners with 6 Bi and 6 In. Through its 6 S, In shares edges with 4 Bi and 2 In, and corners with 6 Zn.", "The formation energy is relative to rhombohedral Bi, hcp Zn, tetragonal In and orthorhombic S₈.", "No moments survive from a start with parallel spins.", "The band gap is indirect, from the zone-boundary point k = (0, 0, 1) to Γ. The least direct gap lies at Γ. Here k is in the reciprocal axes of the conventional cell.", "Spin–orbit coupling narrows the gap in r²SCAN little, if at all. In our tests on such compounds of Pb, Bi or Po, that gap was typically 20 to 30% narrower than HSE06's, which may itself be too wide."]}, "run_times": {"relaxation_and_ground_state": ["The learned potential PET-MAD, first guess at the structure, which DFT may not use (14 atoms): 15 s on 4 vCPUs (AMD EPYC).", "r²SCAN single point, 4 runs (14 atoms): from 11 s (48 k-points) to 18 s (3×3×3 k-mesh, spin-polarised) on 4 vCPUs (AMD EPYC), summing to 58 s.", "r²SCAN relaxation (14 atoms, 72 k-points, 4 steps): 8 s on 16 vCPUs (AMD EPYC).", "r²SCAN single point with band energies (14 atoms, 72 k-points, bands at 93 k-points): 10 s on 16 vCPUs (AMD EPYC).", "r²SCAN single point with band energies (14 atoms, 72 k-points, bands at 25 k-points): 14 s on 4 vCPUs (AMD EPYC).", "r²SCAN+SOC single point with band energies (14 atoms, 48 k-points, bands at 11 k-points): 15 s on 16 vCPUs (AMD EPYC).", "Together these used 15 vCPU-minutes."]}}